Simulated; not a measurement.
{"formula": "AgRuF5", "space_group": "C2/c", "property": "band gap and magnetic moments under pressure", "method": {"name": "r²SCAN, from cells of slightly less and more volume with the shape and atoms relaxed, at 0 K", "program": "dft", "known_error": "In our tests of r²SCAN on nine mostly stiff crystals without moments, the gap's dE/d ln V was on average 1.0 eV from the measured one and its dE/dP 7 meV per GPa, though a soft crystal's error per GPa can be many times that, and those tests say nothing of a magnet's slopes."}, "notes": ["The remaining notes are on the crystal's structure and ground state.", "r²SCAN can choose the wrong magnetic order, or give one to a crystal that really has none."], "caution": "Some of these results are doubtful; see the notes after them.", "structure": {"cell": {"a": 8.91, "b": 10.148, "c": 6.214, "beta": 126.91}, "sites": [["Ag", "4e", 0, 0.1121, 0.25], ["Ru", "4c", 0.25, 0.25, 0], ["F", "4e", 0, 0.6672, 0.25], ["F", "8f", 0.1433, 0.0895, 0.0247], ["F", "8f", 0.256, 0.3084, 0.2925]], "relaxed_in": "r²SCAN", "starting_structure": "a guess, made by putting other elements into another crystal's structure, and relaxing or resizing it with learned potentials"}, "values": {"gap_slope_with_pressure_meV_per_GPa": -36.2, "gap_slope_with_log_volume_eV": 0.62, "least_direct_gap_slope_with_log_volume_eV": 0.67, "log_moment_slope_with_log_volume": 0.17, "hydrostatic_bulk_modulus_GPa": 17.2}, "ground_state": {"method": "r²SCAN", "program": "dft", "energy_above_hull_meV_per_atom": 0, "band_gap_eV": 0.77, "magnetic_order": "antiferromagnetic"}, "notes_on_the_results": {"notes": ["With 2% less and more volume (steps of 0.02 in ln V), and the shape and atoms relaxed, in the same magnetic order, the pressure changes by +0.38 and −0.31 GPa, which is a bulk modulus of 17.2 GPa. Each 1% of volume changes a by 0.37%, b by 0.85% and c by −0.07%, and the angles too.", "The r²SCAN gap changes by −11 meV when squeezed and by +14 meV when stretched, so dE/d ln V is 0.62 eV and dE/dP is −36.2 meV per GPa.", "The least direct gap changes by −16 meV when squeezed and by +11 meV when stretched, so its dE/d ln V is 0.67 eV and its dE/dP is −38.8 meV per GPa.", "The integral of the spin density's size, which is 0.29 μB per atom, changes by −0.33% when squeezed and by +0.37% when stretched, so d ln m/d ln V is 0.17.", "A slope of under 1 eV in the volume is within the method's error, so even its sign is unsure.", "The remaining notes are on the crystal's structure and ground state.", "An estimate puts this formula's other structure higher. It rests on a stored DFT result in the DFT code's r²SCAN+rVV10, shifted by a fit to the scale of the DFT code's r²SCAN. Only the shift depends on a structure that a learned potential relaxed.", "Without a U, the gap in r²SCAN of a compound with moments on an open d shell can be several times too narrow.", "The ground state leaves out spin–orbit coupling, which is strong on Ru, and can change or remove the moments, and with them the order and any gap."]}, "run_times": {"this_property": ["r²SCAN relaxation in a fixed cell, 11 runs (28 atoms, 108 k-points, spin-polarised): from 65 s (1 step) to 4.7 min (5 steps) on 16 vCPUs, summing to 26 min.", "r²SCAN single point with band energies, 3 runs (28 atoms, 108 k-points, bands at 43 k-points, spin-polarised): 60 to 70 s each on 16 vCPUs (AMD EPYC), summing to 3.2 min.", "Together these used 7.8 vCPU-hours."]}}